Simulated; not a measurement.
{"formula": "C22H12N2", "space_group": "P2_1/c", "property": "effective masses", "method": {"name": "r²SCAN+rVV10 without spin–orbit coupling or phonons, as the bare bands' conductivity masses, averaged over each edge's carriers at 300 K", "program": "The DFT code and BoltzTraP2 26.3.1"}, "notes": ["A carrier's mass is the harmonic mean over directions.", "The distance to the next band is the least at one k-point, among the states within 0.1 eV of the edge.", "Coordinates of k are in the reciprocal axes of the conventional cell."], "caution": "The crystal's structure or ground state is in some doubt; see the notes after the results.", "values": {"electron_mass_mₑ": 3.1, "electron_masses_by_direction_mₑ": {"along b": 1.8, "along a": 2.9, "normal to the ab plane": 14}, "electron_density_of_states_mass_mₑ": 4.4, "effective_density_of_conduction_states_at_300_K_per_cm3": 2.3e+20, "conduction_bottom_at": "near k = (0.5, 0, −0.24)", "distance_to_the_next_conduction_band_eV": 0.0, "hole_mass_mₑ": 4.0, "hole_masses_by_direction_mₑ": {"along a": 1.5, "normal to the ab plane": 17, "along b": 49}, "hole_density_of_states_mass_mₑ": 4.5, "effective_density_of_valence_states_at_300_K_per_cm3": 2.4e+20, "valence_top_at": "Γ", "distance_to_the_next_valence_band_eV": 0.0}, "structure": {"cell": {"a": 3.684, "b": 25.233, "c": 8.166, "beta": 112.29}, "sites": [["C", "4e", 0.0782, 0.0674, 0.1505], ["C", "4e", 0.1146, 0.1625, 0.1311], ["C", "4e", 0.0709, 0.0227, 0.5433], ["C", "4e", 0.2002, 0.0642, 0.6208], ["C", "4e", 0.2425, 0.1164, 0.2243], ["C", "4e", 0.1818, 0.6606, 0.5405], ["C", "4e", 0.248, 0.1604, 0.6258], ["C", "4e", 0.209, 0.5646, 0.5163], ["C", "4e", 0.3626, 0.1116, 0.7087], ["C", "4e", 0.3244, 0.707, 0.641], ["C", "4e", 0.3434, 0.6111, 0.6158], ["H", "4e", 0.0247, 0.1619, 0.4929], ["H", "4e", 0.1801, 0.0317, 0.2279], ["H", "4e", 0.2351, 0.201, 0.1837], ["H", "4e", 0.2012, 0.745, 0.5835], ["H", "4e", 0.3376, 0.5269, 0.5722], ["H", "4e", 0.4708, 0.1169, 0.3556], ["N", "4e", 0.3996, 0.2072, 0.6986]], "relaxed_in": "r²SCAN+rVV10", "starting_structure": "a measured one from the Crystallography Open Database"}, "ground_state": {"method": "r²SCAN+rVV10", "program": "dft", "energy_above_hull_meV_per_atom": 292, "magnetic_order": "none"}, "notes_on_the_results": {"notes": ["The remaining notes are on the crystal's structure and ground state.", "Its volume ends 7% smaller than in the measured structure from which it began. The calculation leaves out thermal and zero-point expansion.", "In our tests on crystals of molecules, so narrow a gap in r²SCAN+rVV10 was typically 25 to 40% narrower than HSE06's, which may itself be too narrow."], "on_the_method": {"known_error": "We have no test on crystals of molecules or on bands as narrow as its electrons' and holes', whose masses depend strongly on the functional, and whose real carriers often hop as small polarons."}}, "run_times": {"this_property": ["r²SCAN+rVV10 single point with band energies, 7 runs (72 atoms, 18 k-points): from 10 s (bands at 1 k-point) to 1.7 min (bands at 320 k-points) on 16 vCPUs (Intel Xeon), summing to 6.3 min.", "BoltzTraP2, band interpolation and Boltzmann transport (72 atoms, 4 bands, 679 irreducible k-points): 11 s on 4 vCPUs (AMD EPYC).", "Together these used 1.7 vCPU-hours."]}}